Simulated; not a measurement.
{"series": "O replaced by 2 F, on a rearranged form of amorphous HfO₂ with F", "what_changes": "the coverage", "about": "These values are gathered from the members' own records, and the series may have further members that aren't given here. A pair of members is compared in the methods that have both. The methods disagree on it if two put it in opposite orders, each by more than any stated margin, and it's otherwise too close to tell if one is within that margin. Signs are counted likewise. A percentage is null where the mean size is within the margin. Agreement between methods doesn't show that they're right.", "quantities": [{"quantity": "the mean energy of O(surface) + 2 HF(g) → 2 F(surface) + H₂O(g), in eV", "methods_and_checks": ["r²SCAN+rVV10, on the lowest structures that a search on learned potentials and DFT's relaxations found. A mean or a change counts from the starting surface. RPBE, rev-vdW-DF2 and HSE06 are single points on the r²SCAN+rVV10 structures and lattice, and of those only rev-vdW-DF2 has dispersion. The cell keeps the untreated lattice, so a modified layer can be strained. Energies have no zero-point, thermal or spin–orbit terms, and none is a barrier. These values haven't been checked against measurements. The starting surface is a rearranged form, which a search with nothing added found below the surface as it was first made."], "members": [{"member": "0.8 per nm²", "note": "Back bonds broken in the cell, besides those of the atoms that were exchanged: 0. Added atoms that lie beneath a neighbour: 1.", "r²SCAN+rVV10": -1.64, "RPBE": -0.67, "rev-vdW-DF2": -1.29, "HSE06": -1.18}, {"member": "1.7 per nm²", "note": "Back bonds broken in the cell, besides those of the atoms that were exchanged: 8 (5 of them to the starting surface's bridging OH, NHₓ or F). Added atoms that lie beneath a neighbour: 1. Atoms other than H, N, O, S and halogens that lie over 1.2 Å from the starting places that they best match: 2 Hf (up to 3.4 Å). New bonds among the surface's own atoms: 4 Hf–O and 4 Hf–F. These changes count from the rearranged start. Of the back bonds of the surface as it was first made it breaks fewer (3), so some may only undo that rearrangement.", "r²SCAN+rVV10": -1.81, "RPBE": -1.37, "rev-vdW-DF2": -1.61, "HSE06": -1.5}, {"member": "2.5 per nm²", "note": "Back bonds broken in the cell, besides those of the atoms that were exchanged: 5 (2 of them to the starting surface's bridging OH, NHₓ or F). Added atoms that lie beneath a neighbour: 2. New bonds among the surface's own atoms: 2 Hf–F and 3 Hf–O. These changes count from the rearranged start. Of the back bonds of the surface as it was first made it breaks fewer (4), so some may only undo that rearrangement. Its own record lists a doubt.", "r²SCAN+rVV10": -1.69, "RPBE": -1.3, "rev-vdW-DF2": -1.47, "HSE06": -1.43}, {"member": "3.3 per nm²", "note": "Back bonds broken in the cell, besides those of the atoms that were exchanged: 5 (2 of them to the starting surface's bridging OH, NHₓ or F). Added atoms that lie beneath a neighbour: 3. New bonds among the surface's own atoms: 2 Hf–F and 3 Hf–O. These changes count from the rearranged start. Of the back bonds of the surface as it was first made it breaks fewer (none), so some may only undo that rearrangement. Its own record lists a doubt.", "r²SCAN+rVV10": -1.69, "RPBE": -1.21, "rev-vdW-DF2": -1.46, "HSE06": -1.4}, {"member": "5.0 per nm²", "note": "Back bonds broken in the cell, besides those of the atoms that were exchanged: 1. Added atoms that lie beneath a neighbour: 4. Atoms other than H, N, O, S and halogens that lie over 1.2 Å from the starting places that they best match: 1 Hf (up to 1.8 Å). New bonds among the surface's own atoms: 1 Hf–O.", "r²SCAN+rVV10": -1.58, "RPBE": -1.07, "rev-vdW-DF2": -1.33, "HSE06": -1.3}], "agreement": {"margin": 0.03, "all methods": {"on_each_member's_sign": {"agree": 5, "disagree": 0}, "on_each_pair's_order": {"agree": 8, "disagree": 1, "too_close_to_tell": 1}}, "RPBE against r²SCAN+rVV10": {"on_each_member's_sign": {"agree": 5, "disagree": 0}, "on_each_pair's_order": {"agree": 8, "disagree": 1, "too_close_to_tell": 1}, "mean_difference": 0.558, "mean_absolute_difference_as_percent_of_the_mean_size": 33.2, "mean_absolute_difference_in_changes_between_members_as_percent_of_their_mean_size": 241.2}, "rev-vdW-DF2 against r²SCAN+rVV10": {"on_each_member's_sign": {"agree": 5, "disagree": 0}, "on_each_pair's_order": {"agree": 8, "disagree": 1, "too_close_to_tell": 1}, "mean_difference": 0.25, "mean_absolute_difference_as_percent_of_the_mean_size": 14.9, "mean_absolute_difference_in_changes_between_members_as_percent_of_their_mean_size": 64.7}, "HSE06 against r²SCAN+rVV10": {"on_each_member's_sign": {"agree": 5, "disagree": 0}, "on_each_pair's_order": {"agree": 8, "disagree": 1, "too_close_to_tell": 1}, "mean_difference": 0.32, "mean_absolute_difference_as_percent_of_the_mean_size": 19.0, "mean_absolute_difference_in_changes_between_members_as_percent_of_their_mean_size": 84.3}}}, {"quantity": "the rise of the vacuum level over the slab's inside, in eV", "methods_and_checks": ["r²SCAN+rVV10, on the lowest structures that a search on learned potentials and DFT's relaxations found. A mean or a change counts from the starting surface. RPBE, rev-vdW-DF2 and HSE06 are single points on the r²SCAN+rVV10 structures and lattice, and of those only rev-vdW-DF2 has dispersion. The cell keeps the untreated lattice, so a modified layer can be strained. Energies have no zero-point, thermal or spin–orbit terms, and none is a barrier. These values haven't been checked against measurements. The starting surface is a rearranged form, which a search with nothing added found below the surface as it was first made. A rebuilt layer's shift of levels depends on the structure that its search ended in, which all the methods share. In 76 such layers a second search moved it by a mean 22% (0.24 eV) in r²SCAN+rVV10, and by up to 2 eV, with a change of sign. It moved 78 plain overlayers' shifts by a mean 4%, and seven of those by 0.05 to 0.5 eV."], "members": [{"member": "0.8 per nm²", "r²SCAN+rVV10": -0.26, "RPBE": -0.25, "rev-vdW-DF2": -0.25, "HSE06": -0.28}, {"member": "1.7 per nm²", "r²SCAN+rVV10": 0.01, "RPBE": 0.01, "rev-vdW-DF2": 0.01, "HSE06": 0.01}, {"member": "2.5 per nm²", "note": "Its own record lists a doubt.", "r²SCAN+rVV10": 0.43, "RPBE": 0.41, "rev-vdW-DF2": 0.4, "HSE06": 0.47}, {"member": "3.3 per nm²", "note": "Its own record lists a doubt.", "r²SCAN+rVV10": 0.51, "RPBE": 0.48, "rev-vdW-DF2": 0.47, "HSE06": 0.56}, {"member": "5.0 per nm²", "r²SCAN+rVV10": 0.75, "RPBE": 0.71, "rev-vdW-DF2": 0.69, "HSE06": 0.82}], "agreement": {"margin": 0.03, "all methods": {"on_each_member's_sign": {"agree": 4, "disagree": 0, "too_close_to_tell": 1}, "on_each_pair's_order": {"agree": 10, "disagree": 0}}, "RPBE against r²SCAN+rVV10": {"on_each_member's_sign": {"agree": 4, "disagree": 0, "too_close_to_tell": 1}, "on_each_pair's_order": {"agree": 10, "disagree": 0}, "mean_difference": -0.016, "mean_absolute_difference_as_percent_of_the_mean_size": 5.1, "mean_absolute_difference_in_changes_between_members_as_percent_of_their_mean_size": 5.2}, "rev-vdW-DF2 against r²SCAN+rVV10": {"on_each_member's_sign": {"agree": 4, "disagree": 0, "too_close_to_tell": 1}, "on_each_pair's_order": {"agree": 10, "disagree": 0}, "mean_difference": -0.024, "mean_absolute_difference_as_percent_of_the_mean_size": 7.1, "mean_absolute_difference_in_changes_between_members_as_percent_of_their_mean_size": 7.1}, "HSE06 against r²SCAN+rVV10": {"on_each_member's_sign": {"agree": 4, "disagree": 0, "too_close_to_tell": 1}, "on_each_pair's_order": {"agree": 10, "disagree": 0}, "mean_difference": 0.028, "mean_absolute_difference_as_percent_of_the_mean_size": 9.2, "mean_absolute_difference_in_changes_between_members_as_percent_of_their_mean_size": 9.1}}}, {"quantity": "the energy to take off HfF₄(g), in eV", "methods_and_checks": ["r²SCAN+rVV10. Each value is one local removal from the lowest structure that a search found, with ligands from within 5 Å. What stays behind was only relaxed, so a value is an upper bound, and can jump by several eV between members with the atom that was within reach and how well its hole heals. All the methods share those structures, so their agreement doesn't make such a jump a trend in etching. None has been checked against a measurement. RPBE, rev-vdW-DF2 and HSE06 are single points on the r²SCAN+rVV10 structures and lattice, and of those only rev-vdW-DF2 has dispersion. The cell keeps the untreated lattice, so a modified layer can be strained. Energies have no zero-point, thermal or spin–orbit terms, and none is a barrier."], "members": [{"member": "0.8 per nm²", "note": "Bonds cut: 1 Hf–O and 5 Hf–F. It had 4 of its 4 ligands already.", "r²SCAN+rVV10": 4.71, "RPBE": 1.86, "rev-vdW-DF2": 3.74, "HSE06": 3.49}, {"member": "1.7 per nm²", "note": "Bonds cut: 5 Hf–F. It had 4 of its 4 ligands already.", "r²SCAN+rVV10": 3.65, "RPBE": 1.1, "rev-vdW-DF2": 2.84, "HSE06": 2.46}, {"member": "2.5 per nm²", "note": "Bonds cut: 1 Hf–O and 6 Hf–F. It had 4 of its 4 ligands already. With the rest in its lowest known form it would be 3.88 eV in r²SCAN+rVV10. Its own record lists a doubt.", "r²SCAN+rVV10": 4.06, "RPBE": 1.15, "rev-vdW-DF2": 3.11, "HSE06": 2.75}, {"member": "3.3 per nm²", "note": "Bonds cut: 6 Hf–F. It had 4 of its 4 ligands already. Its own record lists a doubt.", "r²SCAN+rVV10": 3.53, "RPBE": 0.6, "rev-vdW-DF2": 2.58, "HSE06": 2.16}, {"member": "5.0 per nm²", "note": "Bonds cut: 2 Hf–O and 3 Hf–F. It had 4 of its 4 ligands already.", "r²SCAN+rVV10": 3.46, "RPBE": 0.84, "rev-vdW-DF2": 2.64, "HSE06": 2.32}], "agreement": {"margin": 0.03, "all methods": {"on_each_member's_sign": {"agree": 5, "disagree": 0}, "on_each_pair's_order": {"agree": 9, "disagree": 1}}, "RPBE against r²SCAN+rVV10": {"on_each_member's_sign": {"agree": 5, "disagree": 0}, "on_each_pair's_order": {"agree": 9, "disagree": 1}, "mean_difference": -2.77, "mean_absolute_difference_as_percent_of_the_mean_size": 71.4, "mean_absolute_difference_in_changes_between_members_as_percent_of_their_mean_size": 34.7}, "rev-vdW-DF2 against r²SCAN+rVV10": {"on_each_member's_sign": {"agree": 5, "disagree": 0}, "on_each_pair's_order": {"agree": 9, "disagree": 1}, "mean_difference": -0.9, "mean_absolute_difference_as_percent_of_the_mean_size": 23.2, "mean_absolute_difference_in_changes_between_members_as_percent_of_their_mean_size": 14.9}, "HSE06 against r²SCAN+rVV10": {"on_each_member's_sign": {"agree": 5, "disagree": 0}, "on_each_pair's_order": {"agree": 9, "disagree": 1}, "mean_difference": -1.25, "mean_absolute_difference_as_percent_of_the_mean_size": 32.1, "mean_absolute_difference_in_changes_between_members_as_percent_of_their_mean_size": 19.1}}}, {"quantity": "the mean energy of O(surface) + 2 HF(g) → 2 F(surface) + H₂O(g), with the RPA, in eV", "methods_and_checks": ["r²SCAN+rVV10, as for the other mean energy. The RPA is exact exchange and the random-phase approximation's correlation on PBEsol's orbitals, in the DFT code, as single points without spin on the r²SCAN+rVV10 structures, and rSE adds renormalised single excitations. The slabs have one shifted k-point, or 2×2 where that needed a large correction, and 10 Å or more of vacuum, and the response a cutoff of 200 eV, with the DFT code's own corrections for the mesh and that cutoff. A 2×2 mesh moved three such energies by at most 2%, and six with large corrections by 1 to 22% (about 0.02 eV at most). 400 eV moved three on Si(100) by about 1%. These values haven't been checked against measurements."], "members": [{"member": "0.8 per nm²", "note": "rSE may overbind on a metal with an empty d shell: against 13 measured adsorptions on TiO₂ it did so by a mean 29% (0.23 eV), where the plain RPA erred by 8%.", "r²SCAN+rVV10": -1.64, "RPA": -1.36, "RPA+rSE": -1.77}, {"member": "1.7 per nm²", "note": "rSE may overbind on a metal with an empty d shell: against 13 measured adsorptions on TiO₂ it did so by a mean 29% (0.23 eV), where the plain RPA erred by 8%.", "r²SCAN+rVV10": -1.81, "RPA": -1.54, "RPA+rSE": -1.84}, {"member": "2.5 per nm²", "note": "rSE may overbind on a metal with an empty d shell: against 13 measured adsorptions on TiO₂ it did so by a mean 29% (0.23 eV), where the plain RPA erred by 8%. Its own record lists a doubt.", "r²SCAN+rVV10": -1.69, "RPA": -1.41, "RPA+rSE": -1.66}, {"member": "3.3 per nm²", "note": "rSE may overbind on a metal with an empty d shell: against 13 measured adsorptions on TiO₂ it did so by a mean 29% (0.23 eV), where the plain RPA erred by 8%. Its own record lists a doubt.", "r²SCAN+rVV10": -1.69, "RPA": -1.41, "RPA+rSE": -1.68}, {"member": "5.0 per nm²", "note": "rSE may overbind on a metal with an empty d shell: against 13 measured adsorptions on TiO₂ it did so by a mean 29% (0.23 eV), where the plain RPA erred by 8%.", "r²SCAN+rVV10": -1.58, "RPA": -1.28, "RPA+rSE": -1.55}], "agreement": {"margin": 0.03, "all methods": {"on_each_member's_sign": {"agree": 5, "disagree": 0}, "on_each_pair's_order": {"agree": 7, "disagree": 2, "too_close_to_tell": 1}}, "RPA against r²SCAN+rVV10": {"on_each_member's_sign": {"agree": 5, "disagree": 0}, "on_each_pair's_order": {"agree": 9, "disagree": 0, "too_close_to_tell": 1}, "mean_difference": 0.282, "mean_absolute_difference_as_percent_of_the_mean_size": 16.8, "mean_absolute_difference_in_changes_between_members_as_percent_of_their_mean_size": 11.8}, "RPA+rSE against r²SCAN+rVV10": {"on_each_member's_sign": {"agree": 5, "disagree": 0}, "on_each_pair's_order": {"agree": 7, "disagree": 2, "too_close_to_tell": 1}, "mean_difference": -0.018, "mean_absolute_difference_as_percent_of_the_mean_size": 2.7, "mean_absolute_difference_in_changes_between_members_as_percent_of_their_mean_size": 74.5}}}]}